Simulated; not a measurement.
{"formula": "PrPdZn", "space_group": "P-62m", "property": "optical response and colour of a metal", "method": {"name": "r²SCAN", "program": "our DFT code", "known_error": "In our tests on 21 metals, its reflectance near 633 nm missed the measured one by 4 percentage points in the median, but by 19 to 28 in copper, TiN and AuAl₂, and in an earlier test by 38 in VN."}, "notes": ["The spectrum is that of independent particles, without local fields or spin–orbit coupling. The free electrons' damping isn't calculated, but taken as 0.1 eV. The transitions between bands are smeared by 0.1 eV, and their lifetimes, which would smooth peaks and dips, are left out.", "A reflectance is a flat surface's at normal incidence, and the colour is that of its mirror reflection in daylight. They and ε are means over polarisations. The film is free-standing and has that mean ε, and the sunlight is AM1.5G. The sphere is far smaller than the wavelength, and a value for a range is a mean over photon energy. The dip is the lowest clear local minimum from 390 to 750 nm, and its place is only rough.", "The 4f electrons of Pr are held in the core, so every transition from or to them is missing.", "The lowest plasmon is taken as the first energy at which ε₁ rises through zero with an ε₂ under 2, or under 5 if that zero is sharp. The strongest peak of energy loss can lie far higher. Over 8 eV ε₁ often grazes zero, so the plasmon can be many eV wide, and another zero could have counted. Its energy hasn't been tested against measurement.", "The remaining notes are on the crystal's structure and ground state.", "A real form can lie above another if it is made at high pressure or temperature. DFT can also misrank two forms, as r²SCAN puts rutile above anatase, and hcp Co above bcc.", "Pr is calculated as trivalent, with its 4f electrons held in the core, so their moment and levels are left out. Its PAW file is pslibrary's, regenerated with an added f projector that was set by agreement with VASP."], "caution": "The crystal's structure or ground state is in some doubt; see the notes after the results.", "structure": {"cell": {"a": 7.441, "c": 3.984}, "sites": [["Pr", "3f", 0.4101, 0, 0], ["Pd", "1a", 0, 0, 0], ["Pd", "2d", "1/3", "2/3", 0.5], ["Zn", "3g", 0.7617, 0, 0.5]], "relaxed_in": "r²SCAN", "starting_structure": "a calculated one from the Materials Project"}, "values": {"unscreened_plasma_energy_of_free_electrons_eV": 3.67, "least_unscreened_plasma_energy_over_polarisations_eV": 3.18, "polarisation_of_plasmon_and_onset": "along c", "lowest_plasmon_eV": 11.63, "interband_onset_eV": null, "reflectance_percent": {"450 nm": 48, "550 nm": 56, "633 nm": 56, "650 nm": 57}, "permittivity_at_633_nm": {"ε1": -4.4, "ε2": 17}, "dip_in_reflectance": {"wavelength_nm": 420, "reflectance_percent": 43}, "interband_ε2": {"0.5 eV": 98, "0.75 eV": 57, "1 eV": 39, "1.25 eV": 22, "1.5 eV": 18, "2 eV": 16, "3 eV": 10, "5 eV": 5.7}, "plasmonic_quality_−ε1/ε2_at_633_nm": 0.27, "colour_CIELAB": {"L*": 79, "a*": -2, "b*": 8, "C*": 8}, "sunlight_absorbed_by_an_opaque_piece_percent": 38, "daylight_through_a_10_nm_film_percent": 29, "width_of_hyperbolic_range_eV": 0.0, "absorption_of_a_small_sphere_in_water_um2_per_um3": {"400 to 700 nm": 21, "700 to 1350 nm": 5.8}, "mean_interband_ε2_from_800_to_2500_nm": 42}, "ground_state": {"method": "r²SCAN", "program": "our DFT code", "energy_above_hull_meV_per_atom": 15, "magnetic_order_without_4f_moments": "none"}, "notes_on_the_results": {"notes": ["The free electrons' plasma energy is 3.67 eV (3.2 across c and 4.5 along c). The plasmon is given for light polarised along c, where the crystal conducts best. That polarisation's ε₁ first rises through zero at 2.89 eV, but with an ε₂ of 9.3 that is too damped to count as a plasmon. The lowest zero that is sharp, or has little loss, is the plasmon at 11.63 eV.", "For light polarised along c, the ε₂ of the transitions between bands is already over 1 at 0.3 eV, the lowest energy that is looked at, so no onset is given. A clear window, in which it stays under 1 just above the plasmon, is looked for only where the plasmon lies under 5 eV.", "At 633 nm, depending on the polarisation, it reflects 55% across c and 60% along c, a contrast of 6 points by the unrounded values.", "The absorption of a small sphere of it in water has no strong, clear peak between 0.5 and 5 eV, but rises to 90 μm² per μm³ by 5 eV. The sphere's plasmon needs ε₁ near −3.5 and a small ε₂.", "From 2.90 eV to 3.35 eV, ε₁ is negative for one polarisation and positive for another. But to count as hyperbolic it has to be larger in size than ε₂ in both, and no such range is 0.05 eV wide. Within that stretch it comes nearest at 3.14 eV, where ε is −1.6 + 11i across c and 1.8 + 12i along c.", "The remaining notes are on the crystal's structure and ground state.", "The crystal lies 15 meV per atom above another structure of this formula, one built by analogy with a form of LaPdZn, in space group Pnma."]}, "run_times": {"this_property": ["Our DFT code, r²SCAN single point with independent-particle optics (9 atoms, 396 k-points, 85 empty bands): 43 min on 4 vCPUs (AMD EPYC)."]}}